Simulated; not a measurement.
{"formula": "Ca2MgRh2In3", "space_group": "Cm", "property": "relaxed structure and formation energy", "method": {"name": "r²SCAN", "program": "dft", "known_error": "On alloys and other crystals with few anions or none in our tests, it missed measured formation enthalpies by 0.05 eV per atom and volumes by 1.5% on average. Its competing phases and elements may have used any of our builds. Put on one zero, their energies agreed within 0.13 meV per atom in nine of ten, but about one magnetic run in fifty ended in another state."}, "notes": ["A learned potential took the relaxation's first steps, and DFT finished it. No distortion of lower symmetry was looked for, except any that an order of spins or orbitals brings, so the crystal may be unstable against one.", "The hull is built from a list of measured and predicted phases of these elements, in the same method. Most of those were relaxed by a learned potential and then loosely by DFT, which in a few left the potential's cell as it was.", "In our tests the cohesive energies of 22 transition metals missed by 0.4 eV per atom on average, and a compound carries its elements' errors in proportion.", "The states at the Fermi level are averaged over about 0.1 eV.", "A label such as Ca1 counts that element's sites, in the structure's order.", "Our list of phases has no other structure of this formula, so none was compared."], "values": {"formation_energy_eV_per_atom": -0.582, "energy_above_hull_meV_per_atom": 12, "cohesive_energy_eV_per_atom": 3.58, "band_gap_eV": 0.0, "states_at_fermi_level_per_eV_per_atom": 0.45, "unenhanced_sommerfeld_coefficient_mJ_per_K2_per_mol_of_atoms": 1.06, "density_g_per_cm3": 6.13, "volume_Å3_per_atom": 22.16, "magnetic_order": "none", "dimensions_of_bonding": 3, "is_polar": true, "nearest_neighbours_Å": {"Mg–Rh": 2.73, "Rh–In": 2.73, "Ca–Rh": 2.93}, "neighbours": {"Ca1": "3 Rh (1 at 2.93 and 2 at 3.12 Å), 8 In at 3.34 to 3.47 Å and 2 Mg at 3.41 Å", "Ca2": "3 Rh (1 at 2.93 and 2 at 3.12 Å), 3 Mg (1 at 3.32 and 2 at 3.48 Å) and 7 In at 3.34 to 3.42 Å", "Mg": "3 Rh (2 at 2.73 and 1 at 2.77 Å), 4 In (2 at 3.04, 1 at 3.10 and 1 at 3.33 Å) and 5 Ca (1 at 3.32, 2 at 3.41 and 2 at 3.48 Å)", "Rh1": "5 In (2 at 2.73, 2 at 2.78 and 1 at 2.80 Å), 1 Mg at 2.77 Å and 3 Ca (1 at 2.93 and 2 at 3.12 Å)", "Rh2": "4 In (2 at 2.73, 1 at 2.75 and 1 at 2.77 Å), 2 Mg at 2.73 Å and 3 Ca (1 at 2.93 and 2 at 3.12 Å)", "In1": "3 Rh (2 at 2.73 and 1 at 2.80 Å), 1 Mg at 3.10 Å, 3 In (2 at 3.15 and 1 at 3.19 Å) and 5 Ca (2 at 3.34, 1 at 3.39 and 2 at 3.42 Å)", "In2": "3 Rh (1 at 2.75 and 2 at 2.78 Å), 3 Mg (2 at 3.04 and 1 at 3.33 Å), 1 In at 3.16 Å and 5 Ca (2 at 3.35, 1 at 3.40 and 2 at 3.47 Å)", "In3": "3 Rh (2 at 2.73 and 1 at 2.77 Å), 4 In (2 at 3.15, 1 at 3.16 and 1 at 3.19 Å) and 5 Ca (2 at 3.34, 1 at 3.37 and 2 at 3.44 Å)"}, "lowest_mixture_of_other_formulas": [{"formula": "CaIn", "space_group": "I4/mmm", "share_of_atoms": 0.5, "formation_energy_eV_per_atom": -0.586, "structure_is_from": "the Materials Project"}, {"formula": "MgRh2In", "space_group": "Fm-3m", "share_of_atoms": 0.5, "formation_energy_eV_per_atom": -0.602, "structure_is_from": "the Materials Project"}], "energy_above_that_mixture_meV_per_atom": 12}, "structure": {"cell": {"a": 10.409, "b": 4.272, "c": 7.973, "beta": 90.45}, "sites": [["Ca", "2a", 0, 0, 0], ["Ca", "2a", 0.1243, 0, 0.5038], ["Mg", "2a", 0.4049, 0, 0.3088], ["Rh", "2a", 0.2814, 0, 0.9997], ["Rh", "2a", 0.8423, 0, 0.5055], ["In", "2a", 0.4156, 0, 0.6969], ["In", "2a", 0.7133, 0, 0.2027], ["In", "2a", 0.7109, 0, 0.8069]], "relaxed_in": "r²SCAN", "before_relaxation": {"source": "a calculated one from the Open Quantum Materials Database", "space_group": "Cm", "cell": {"a": 10.454, "b": 4.282, "c": 8.054, "beta": 90.34}, "sites": [["Ca", "2a", 0, 0, 0], ["Ca", "2a", 0.1275, 0, 0.5015], ["Mg", "2a", 0.4084, 0, 0.3063], ["Rh", "2a", 0.2844, 0, 0.999], ["Rh", "2a", 0.8439, 0, 0.5018], ["In", "2a", 0.4198, 0, 0.6953], ["In", "2a", 0.7115, 0, 0.2018], ["In", "2a", 0.7118, 0, 0.804]]}}, "notes_on_the_results": {"notes": ["The formation energy is relative to fcc Ca, hcp Mg, fcc Rh and tetragonal In.", "No lower state came from starting with parallel or opposed spins."]}, "run_times": {"relaxation_and_ground_state": ["The learned potential PET-MAD, first guess at the structure, which DFT may not use (8 atoms): 19 s on 4 vCPUs (AMD EPYC).", "r²SCAN single point, 4 runs (8 atoms): from 16 s (225 k-points, light settings) to 19 s (60 k-points, spin-polarised) on 4 vCPUs (AMD EPYC), summing to 68 s.", "r²SCAN single point, 8 runs: from 11 s (8 atoms, 225 k-points, spin-polarised, light settings) to 27 s (16 atoms, 120 k-points, spin-polarised, light settings) on 16 vCPUs (AMD EPYC), summing to 2.2 min.", "r²SCAN relaxation (8 atoms, 240 k-points, 5 steps): 13 s on 16 vCPUs (AMD EPYC).", "r²SCAN single point with band energies (8 atoms, 240 k-points, bands at 377 k-points): 23 s on 16 vCPUs (AMD EPYC).", "Together these used 51 vCPU-minutes."]}}